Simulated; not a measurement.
{"formula": "CoGa3", "space_group": "P4_2/mnm", "property": "relaxed structure and ground state", "method": {"name": "rVV10", "program": "VASP 6.6.1", "in_general": "The crystal is relaxed with density functional theory in VASP, a plane-wave PAW code, using rVV10, a nonlocal van der Waals functional, with spin. DFT starts from a learned potential's guess (PET-MAD or PET-OMat) where that lies near the starting structure, and from the starting structure too where the guess goes far. A few collinear magnetic orders are tried wherever a moment survives, and the relaxation keeps the starting symmetry unless such an order lowers it. All this is at 0 K, for perfectly ordered crystals, without zero-point energy, spin–orbit coupling or a Hubbard U. VASP gives the energies, forces and stresses, and our own optimiser moves the atoms and the cell, with the stress corrected for the finite cutoff."}, "values": {"volume_Å3_per_atom": 16.31, "density_g_per_cm3": 6.82, "formation_energy_eV_per_atom": -0.197, "band_gap_eV": 0.0, "magnetic_order": "none"}, "structure": {"cell": {"a": 6.315, "c": 6.546}, "sites": [["Co", "4f", 0.1567, 0.1567, 0], ["Ga", "4c", 0, 0.5, 0], ["Ga", "8j", 0.3483, 0.3483, 0.2577]], "relaxed_in": "rVV10", "starting_structure": "a measured one from the Crystallography Open Database", "before_relaxation": {"space_group": "P4_2/mnm", "cell": {"a": 6.23, "c": 6.431}, "sites": [["Co", "4f", 0.1538, 0.1538, 0], ["Ga", "4c", 0, 0.5, 0], ["Ga", "8j", 0.348, 0.348, 0.2546]]}}, "measured": ["Measured at an unlisted temperature: a = 6.230 Å and c = 6.431 Å (Journal of Solid State Chemistry 164, 100, 2002; COD 1536084). The relaxed volume is 4.6% larger. In the measured cell, the relaxed fractional coordinates put every atom within 0.03 Å of its measured place."], "notes_on_the_results": {"notes": ["Relaxed CoGa₃: space group P4_2/mnm, 16 atoms in the primitive cell, 16.31 Å³ per atom, 6.82 g/cm³", "Neighbours: Co has 8 Ga (2 at 2.38, 2 at 2.40 and 4 at 2.51 Å) and 1 Co at 2.80 Å. Ga1 has 2 Co at 2.38 Å (180° apart) and 8 Ga (4 at 2.88 and 4 at 2.93 Å). Ga2 has 3 Co (1 at 2.40 and 2 at 2.51 Å) and 5 Ga (1 at 2.71, 2 at 2.88 and 2 at 2.93 Å).", "Formation energy: −0.197 eV per atom, from ferromagnetic hcp Co (space group P6_3/mmc) and α-Ga (space group Cmce).", "Magnetism: no moments. No lower state came from starting with parallel or opposed spins.", "Band gap (rVV10): none, as the valence and conduction bands overlap, by at least 0.58 eV. The density of states at the Fermi level, averaged over about 0.1 eV, is 0.25 per eV per atom."]}, "run_times": {"this_calculation": ["VASP, rVV10 single point, 13 runs: from 51 s (16 atoms, 3×3×3 k-mesh, spin-polarised, light settings) to 9.9 min (32 atoms, 4×4×4 k-mesh, spin-polarised, light settings) on 32 vCPUs, summing to 42 min.", "The learned potential PET-OMat, finite-difference Hessian to precondition DFT's relaxation (16 atoms): 8 s on 4 vCPUs (AMD EPYC).", "VASP, rVV10 relaxation (16 atoms, 5×5×5 k-mesh, 4 steps): 6.0 min on 32 vCPUs (AMD EPYC).", "VASP, rVV10 single point with band energies (16 atoms, 192 k-points, bands at 304 k-points): 16 min on 32 vCPUs (AMD EPYC).", "Together these used 34 vCPU-hours."]}}